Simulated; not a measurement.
{"formula": "LiLaGe", "space_group": "P-62m", "property": "Bader charges", "method": {"name": "r²SCAN, with Bader's analysis of the density", "program": "our DFT code", "known_error": "In our tests on over 100 crystals, our DFT code's and VASP's mean charges of an element differed by 0.01 e in the median, and by about 0.3 e at most, in perchlorates, where our DFT code's match a calculation with all the electrons."}, "notes": ["Sites are numbered by element in the order of the structure's list, and are given only where an element's atoms differ by 0.05 e or more.", "A Bader charge is not an oxidation state: in a salt it's usually smaller, and in an alloy it also counts how the atoms share the space.", "Our own script averages the atoms' charges, and gives any maximum of the density on a bond between two like atoms of a non-metal or metalloid to those atoms.", "Electrons between the atoms, as in an electride, count as an atom's unless the density has a maximum there."], "caution": "The crystal's structure or ground state is in some doubt; see the notes after the results.", "values": {"mean_charges_e": {"Li": 0.85, "La": 1.38, "Ge": -2.23}, "charges_of_unlike_sites_e": {"Ge1": -2.43, "Ge2": -2.13}, "mean_basin_volumes_Å3": {"Li": 4.0, "La": 25.5, "Ge": 42.2}}, "structure": {"cell": {"a": 7.477, "c": 4.446}, "sites": [["Li", "3f", 0.2311, 0, 0], ["La", "3g", 0.5834, 0, 0.5], ["Ge", "1b", 0, 0, 0.5], ["Ge", "2c", "1/3", "2/3", 0]], "relaxed_in": "r²SCAN", "starting_structure": "a calculated one from the Open Quantum Materials Database"}, "ground_state": {"method": "r²SCAN", "program": "our DFT code", "energy_above_hull_meV_per_atom": 0, "magnetic_order": "none"}, "notes_on_the_results": {"notes": ["The remaining notes are on the crystal's structure and ground state.", "The ground state's bands, in r²SCAN, touch or overlap only slightly, and that functional can close a real gap."]}, "run_times": {"this_property": ["Our DFT code, r²SCAN single point with Bader charges (9 atoms, 539 k-points): 33 s on 4 vCPUs (Intel Xeon)."]}}